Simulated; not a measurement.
{"formula": "AcCrOsO6", "space_group": "P312", "property": "Bader charges", "method": {"name": "r²SCAN+U (U = 1 eV on Cr), with Bader's analysis of the density", "program": "our DFT code", "known_error": "In our tests on over 100 crystals, our DFT code's and VASP's mean charges of an element differed by 0.01 e in the median, and by about 0.3 e at most, in perchlorates, where our DFT code's match a calculation with all the electrons."}, "notes": ["A Bader charge is not an oxidation state: in a salt it's usually smaller, and in an alloy it also counts how the atoms share the space.", "Our own script averages the atoms' charges, and gives any maximum of the density on a bond between two like atoms of a non-metal or metalloid to those atoms.", "Electrons between the atoms, as in an electride, count as an atom's unless the density has a maximum there.", "The values leave out spin–orbit coupling.", "The remaining notes are on the crystal's structure and ground state.", "The magnetic orders were compared without spin–orbit coupling, which is strong on Os, and can change which is lowest.", "r²SCAN+U can choose the wrong magnetic order, or give one to a crystal that really has none."], "caution": "The crystal's structure or ground state is in some doubt; see the notes after the results.", "structure": {"cell": {"a": 5.184, "c": 5.317}, "sites": [["Cr", "1a", 0, 0, 0], ["Ac", "1d", "1/3", "2/3", 0.5], ["Os", "1e", "2/3", "1/3", 0], ["O", "6l", 0.3394, 0.0497, 0.7977]], "relaxed_in": "r²SCAN+U (U = 1 eV on Cr)", "starting_structure": "a calculated one from the Alexandria database"}, "values": {"mean_charges_e": {"Cr": 1.91, "Ac": 2.42, "Os": 2.52, "O": -1.14}, "mean_basin_volumes_Å3": {"Cr": 7.5, "Ac": 22.5, "Os": 10.2, "O": 13.9}}, "ground_state": {"method": "r²SCAN+U", "program": "our DFT code", "energy_above_hull_meV_per_atom": 19, "magnetic_order": "antiferromagnetic"}, "notes_on_the_results": {"notes": ["The remaining notes are on the crystal's structure and ground state.", "In its magnetic order, a distortion strains the crystal by up to 1.8% and shifts atoms by up to 0.04 Å, which is averaged out in the structure that is given.", "The crystal comes out as a metal with its U, which suits insulators: a U favours moments, and an order of charges or orbitals that would open a gap can be missed."]}, "run_times": {"this_property": ["Our DFT code, r²SCAN+U single point with Bader charges (18 atoms, 360 k-points, spin-polarised): 2.4 min on 16 vCPUs (Intel Xeon)."]}}